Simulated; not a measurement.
{"formula": "ZrP2O7", "space_group": "Pnnm", "property": "electronic permittivity and Born charges", "method": {"name": "HSE06 perturbation theory, with the ions held, on the structure from r²SCAN", "program": "dft", "known_error": "In our tests of HSE06 on 19 crystals without moments, the electronic permittivity was typically 2% from the measured one, and at worst 35% too low."}, "notes": ["The indices and the reflectance, at normal incidence, hold well below the gap and above the vibrations, and the polarisability is by Clausius and Mossotti's relation. A single permittivity is a mean over directions, and the single index and the reflectance follow from the mean electronic permittivity. The principal indices are listed lowest first, and the birefringence is their spread.", "Tensors have x along a and y in the plane of a and b, and a Born tensor is that of the atom at its site's listed position, with a row for each direction of the field. An element's sites are numbered in the structure's order.", "The remaining notes are on the crystal's structure and ground state.", "A real form can lie above another if it is made at high pressure or temperature. DFT can also misrank two forms, as r²SCAN puts rutile above anatase, and hcp Co above bcc.", "The gap in r²SCAN is typically 20 to 30% too narrow, by our tests."], "caution": "Some of these results are doubtful; see the notes after them.", "values": {"electronic_permittivity": 2.56, "refractive_index": 1.6, "principal_refractive_indices": [1.588, 1.602, 1.612], "birefringence": 0.024, "reflectance_below_the_gap": 0.053, "electronic_polarisability_Å3_per_formula_unit": 12.8, "electronic_permittivity_tensor": [[2.52, 0, 0], [0, 2.57, 0], [0, 0, 2.6]], "born_charges_e": [{"site": "Zr", "mean": 5.77, "tensor": [[5.42, 0.15, 0], [0.14, 5.81, 0], [0, 0, 6.09]]}, {"site": "P", "mean": 4.47, "tensor": [[4.63, 0.2, 0], [0.16, 4.47, 0], [0, 0, 4.32]]}, {"site": "O1", "mean": -2.11, "tensor": [[-3.29, 1.55, 0], [1.47, -2.07, 0], [0, 0, -0.97]]}, {"site": "O2", "mean": -2.12, "tensor": [[-1.5, -1.11, 0], [-1.09, -3.76, 0], [0, 0, -1.11]]}, {"site": "O3", "mean": -2.09, "tensor": [[-2.1, 0.49, -1.33], [0.48, -1.29, 0.57], [-1.35, 0.58, -2.89]]}]}, "structure": {"cell": {"a": 6.797, "b": 8.482, "c": 5.442}, "sites": [["Zr", "2a", 0, 0, 0], ["P", "4g", 0.1889, 0.3932, 0], ["O", "2c", 0, 0.5, 0], ["O", "4g", 0.1189, 0.2242, 0], ["O", "8h", 0.198, 0.933, 0.2691]], "relaxed_in": "r²SCAN", "starting_structure": "a measured one from the Crystallography Open Database"}, "ground_state": {"method": "r²SCAN", "program": "dft", "energy_above_hull_meV_per_atom": 19, "magnetic_order": "none"}, "notes_on_the_results": {"notes": ["The structure's stability wasn't tested in HSE06. In r²SCAN a vibration at Γ is imaginary, at 35i cm⁻¹.", "The remaining notes are on the crystal's structure and ground state.", "Its volume ends 6% larger than in the measured structure from which it began, which is beyond the usual error.", "The crystal lies 19 meV per atom above another structure of this formula, one built by analogy with a form of HfP₂O₇, in space group P2_1/c."]}, "run_times": {"this_property": ["HSE06 single point (20 atoms, 12 k-points): 11 s on 16 vCPUs (AMD EPYC).", "HSE06 DFPT permittivity and Born charges with their ground state (20 atoms, 12 k-points): 5.4 min on 16 vCPUs (AMD EPYC).", "Together these used 89 vCPU-minutes."]}}